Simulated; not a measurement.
{"defect": "Cl in place of O", "place": "2.2 Å from the electrode's outer plane at interface 1", "stack": "monoclinic HfO₂(001) between Ti₃AlC(001) electrodes", "series": ["Cl in place of O, in a stack of monoclinic HfO₂(001) between Ti₃AlC(001) electrodes, by its depth", "Impurities in place of O at interface 1, in a stack of monoclinic HfO₂(001) between Ti₃AlC(001) electrodes, by the element", "Cl in place of O at the interface, for monoclinic HfO₂ between electrodes, by the electrode"], "model": "The clean cell has 276 atoms and an area of 132 Å², with sides of 11.5 and 11.6 Å. It repeats the electrode and the oxide with no vacuum, so it's a shorted capacitor with two interfaces, whose outer planes of metal are 18.8 Å apart. The electrode is 5 atomic planes of cubic antiperovskite Ti₃AlC(001), ending in its planes of Ti and Al, as a stand-in for TiAlC. It's strained by −1.7% and −3.0% in the plane, to fit the oxide, which has r²SCAN's lattice. The oxide has its exact formula, with no further oxygen for the electrode. From interface 1 to 2, its planes of 10 cations have 10, 20, 20, 20, 20, 20 and 10 O atoms before, between and after them. The learned potential PET-MAD annealed its faces from 2200 K, with springs that kept the electrode whole and the layers from mixing. r²SCAN took the lowest of 2 such stacks, tried 14 local disturbances on it (none of the last round lowered it by over 0.06 eV), and relaxed its atoms and period. It is one model, and a real interface has many structures.", "method": "Plane-wave PAW DFT, with waves that fade out about a cutoff of 510 eV and end at 561, a shifted 2×2×1 k-mesh and 0.2 eV of Gaussian smearing, extrapolated to none. The meta-GGA r²SCAN relaxed all the atoms. The screened hybrid HSE06, the meta-GGA LAK and the GGA PBEsol are single points on its structures. Each functional's last run had a search for lower electronic states, and a free spin unless a note says otherwise. A hybrid gives the oxide the widest gap of these, and is the least suited to the metal. The learned potential PET-MAD relaxed 15 starts at this site. r²SCAN relaxed 3 of the resulting forms. Before r²SCAN's lowest form was chosen, another learned potential relaxed 64 distortions of the best so far, and r²SCAN relaxed 3 of the new forms that it gave. The lattice is the clean stack's. Every formation energy includes r²SCAN's step to a 4×4×1 mesh, which is −0.01 eV. The oxide's band edges are its bulk's in the same functional, lined up by the potential at its inner atoms. The cell is neutral, so any charge on the defect comes from the electrodes, whose Fermi level sets it. Every value is for this cell's 7.5 × 10¹³ defects per cm², with no correction to a lone defect. Inside the oxide that density favours smaller charges, lowers a positive defect's levels and raises a negative one's. No value has vibrations or temperature.", "known_errors": "Against 10 measured barriers for electrons, in stacks with stoichiometric interfaces, HSE06 was 1.34 eV off on average (42% of their size), mostly too low. That failed our check, as it did no better between like cases than predicting no change. Against 8 measured barriers for electrons, in stacks with oxidised interfaces, HSE06 was 0.80 eV off on average (25% of their size), mostly too low. That failed our check, as it did no better between like cases than predicting no change. A defect's shift of the barrier had the measured sign in 9 of 9 cases in HSE06, as a median over sites, though 7 of those medians were under 0.1 eV. No formation energy or size of a shift was checked. Where this model's barriers differ from a real gate's, a defect inside the oxide can take another charge there, and its energy differs by about its charge times that. In r²SCAN, doubling the cell's area (at one k-point) lowered the formation energies of charged defects inside the oxide by 0.07 to 0.21 eV in HfO₂ (four cases, averaging 3.5% of their mean size) and by 0.4 to 0.5 eV in SiO₂ (three, 23%). It moved two in amorphous Al₂O₃ by −0.1 and +0.7 eV, the second of which had rebuilt the small cell's glass, and two at an interface by up to 0.06 eV. A harder search, from other random starts, agreed within 0.02 eV in 22 of 23 sampled cases, and lowered one O vacancy in a glass by 1.4 eV (23%). Both used only PET-MAD. Further starts from another learned potential lowered 5 of 50 cases by over 0.1 eV, by a median of 0.4 eV (19%) and up to 4.8, and the method says whether this case had those. No search annealed, so a lower form can still be missed, above all in a glass.", "notes": ["The barrier's shift is this form's, and not the defect's in general. In r²SCAN another form, in which no atom has left its site, is 0.13 eV higher, and at this cell's density shifts it by −0.14 eV instead of +0.00.", "In PBEsol the oxide's inner atoms hold a little charge at the Fermi level, in the tails of the electrode's states or in states of their own.", "With a free spin HSE06 makes a false magnet of this electrode (0.12 μB on its average atom), so its values here have no spin."], "conventions": "A formation energy exchanges atoms with Cl₂ molecules and O₂ molecules. Edges and peaks count from the Fermi level, and the near atoms' places from the defect, with z rising through the oxide from interface 1 to 2. The barrier runs from the Fermi level to the oxide's conduction edge. The bands' shift fades towards a far electrode because the two are shorted. The barrier's shift follows that of the bands back to the nearer interface, and a positive one raises the electrode's effective work function. A peak is one in the density of Kohn–Sham states on the oxide's atoms near the defect, between −5 and +2.8 eV, and isn't a charge transition level. An orbital of both spins that lay wholly on those atoms would count as two states.", "the_site_in_the_clean_stack_in_r²SCAN": [{"atom": "O105", "bonds_angstrom": ["Ti 1.96", "Hf 2.00", "Hf 2.09"], "bader_charge": -1.39}], "electron_barrier_of_the_clean_interface_eV": {"HSE06": 0.85, "LAK": 0.69, "r²SCAN": 0.57, "PBEsol": 0.41}, "agreement_of_the_functionals": {"formation_energy": "the same sign in all, with a spread of 0.70 eV, or 17% of its mean size", "shift_of_the_barrier": "within 0.02 eV of zero in all, with a spread of 0.01 eV"}, "relaxed_structure": {"r²SCAN": {"bonds_angstrom": {"Cl277": {"Ti95": 2.43, "Hf115": 2.43, "Hf111": 2.55, "Hf109": 2.95}}, "largest_move_of_a_host_atom_angstrom": {"within 5 Å": 0.4, "beyond": 0.13}, "near_atoms_angstrom": {"Cl277": [0.0, 0.0, 0.0], "Ti95": [0.8, -0.67, -2.19], "Hf115": [-0.5, -2.25, 0.78], "Hf111": [-1.87, 1.64, 0.57], "O120": [-0.17, 2.43, 1.18], "O124": [1.42, -1.87, 1.73], "O135": [-0.87, -1.02, 2.6], "Hf109": [2.75, -1.01, 0.37], "O129": [2.08, 0.74, 1.99], "Al87": [-2.28, -0.5, -2.19], "Al93": [0.51, 2.09, -2.46], "Hf114": [1.82, 2.73, 0.77], "O121": [-2.51, -2.15, 1.05], "Hf144": [0.84, -0.29, 3.37], "O126": [-3.22, 0.59, 1.74], "Ti81": [-2.29, 2.26, -2.24], "O100": [-0.58, -3.84, -0.54]}}}, "other_minima_without_the_electronic_search": {"r²SCAN": [{"eV_higher": 0.04, "bonded_to": "four Hf and one Ti", "spin_in_the_oxide_muB": 0.5}, {"eV_higher": 0.13, "bonded_to": "three Hf and one Ti"}, {"eV_higher": 0.22, "bonded_to": "four Hf", "spin_in_the_oxide_muB": 0.5}]}, "electrons": {"HSE06": {"oxide_edges_nearest_the_defect_in_the_clean_stack_eV": {"valence": -4.83, "conduction": 0.85}, "those_edges_as_the_layer_of_defects_shifts_them_eV": {"valence": -4.84, "conduction": 0.84}, "peaks_that_it_adds_in_that_gap": [{"eV": -0.8, "state": "filled", "states_on_the_near_atoms": 0.6, "mostly_on": ["Cl277", "Hf115", "Hf109", "Hf111"]}], "bader_electrons_gained_by_the_electrode": 0.05, "bader_charges": {"Cl277": -0.97, "Ti95": 0.99, "Hf115": 2.49, "Hf111": 2.19, "Hf109": 2.05}, "their_changes_from_the_clean_stack": {"Ti95": -0.28, "Hf115": -0.21, "Hf111": 0.0, "Hf109": -0.29}, "shift_of_the_oxide's_bands_eV_by_distance_from_that_interface": {"4 Å": 0.0, "7 Å": 0.0, "10 Å": -0.01, "12 Å": 0.0, "15 Å": 0.0}}, "LAK": {"oxide_edges_nearest_the_defect_in_the_clean_stack_eV": {"valence": -4.11, "conduction": 0.69}, "those_edges_as_the_layer_of_defects_shifts_them_eV": {"valence": -4.11, "conduction": 0.69}, "peaks_that_it_adds_in_that_gap": [{"eV": -0.58, "state": "filled", "states_on_the_near_atoms": 0.6, "mostly_on": ["Cl277", "Hf115", "Hf109", "Hf111"]}], "bader_electrons_gained_by_the_electrode": 0.07, "bader_charges": {"Cl277": -0.94, "Ti95": 1.15, "Hf115": 2.51, "Hf111": 2.2, "Hf109": 2.07}, "their_changes_from_the_clean_stack": {"Ti95": -0.25, "Hf115": -0.19, "Hf111": 0.01, "Hf109": -0.3}, "spin_on_the_near_atoms_muB": 0.22, "shift_of_the_oxide's_bands_eV_by_distance_from_that_interface": {"4 Å": 0.0, "7 Å": -0.01, "10 Å": -0.01, "12 Å": -0.01, "15 Å": 0.0}}, "r²SCAN": {"oxide_edges_nearest_the_defect_in_the_clean_stack_eV": {"valence": -4.02, "conduction": 0.57}, "those_edges_as_the_layer_of_defects_shifts_them_eV": {"valence": -4.01, "conduction": 0.58}, "peaks_that_it_adds_in_that_gap": [{"eV": -0.51, "state": "filled", "states_on_the_near_atoms": 0.7, "mostly_on": ["Cl277", "Hf115", "Hf109", "Hf111"]}], "bader_electrons_gained_by_the_electrode": 0.05, "bader_charges": {"Cl277": -0.95, "Ti95": 1.03, "Hf115": 2.44, "Hf111": 2.15, "Hf109": 2.0}, "their_changes_from_the_clean_stack": {"Ti95": -0.24, "Hf115": -0.21, "Hf111": 0.01, "Hf109": -0.29}, "spin_on_the_near_atoms_muB": 0.07, "shift_of_the_oxide's_bands_eV_by_distance_from_that_interface": {"4 Å": 0.01, "7 Å": 0.0, "10 Å": -0.01, "12 Å": 0.0, "15 Å": 0.0}}, "PBEsol": {"oxide_edges_nearest_the_defect_in_the_clean_stack_eV": {"valence": -3.56, "conduction": 0.41}, "those_edges_as_the_layer_of_defects_shifts_them_eV": {"valence": -3.55, "conduction": 0.42}, "peaks_that_it_adds_in_that_gap": [{"eV": -0.42, "state": "filled", "states_on_the_near_atoms": 0.7, "mostly_on": ["Cl277", "Hf115", "Hf109", "Hf111"]}], "bader_electrons_gained_by_the_electrode": 0.04, "bader_charges": {"Cl277": -0.93, "Ti95": 0.9, "Hf115": 2.32, "Hf111": 2.07, "Hf109": 1.92}, "their_changes_from_the_clean_stack": {"Ti95": -0.23, "Hf115": -0.2, "Hf111": 0.02, "Hf109": -0.26}, "spin_on_the_near_atoms_muB": 0.0, "shift_of_the_oxide's_bands_eV_by_distance_from_that_interface": {"4 Å": 0.0, "7 Å": 0.0, "10 Å": -0.01, "12 Å": 0.0, "15 Å": 0.0}}}, "run_times": ["search of the defect's forms with the learned potential PET-MAD (276 atoms): 175 s on 16 vCPUs (AMD EPYC).", "relaxation with r²SCAN (276 atoms): 187 s on 16 vCPUs (AMD EPYC).", "single point with r²SCAN, 2 runs (276 atoms): 1,720 to 3,830 s each on 32 vCPUs (AMD EPYC).", "relaxation with r²SCAN, 5 runs (276 atoms): 1,048 to 3,431 s each on 32 vCPUs (AMD EPYC, AMD EPYC 9755).", "relaxation with r²SCAN, 2 runs (276 atoms): 64 to 95 s each on one H100.", "relaxations with a learned potential, and not DFT (276 atoms): 16 s on one shared H100.", "single point with r²SCAN, 2 runs (276 atoms): 88 to 89 s each on one H100.", "single point with r²SCAN (276 atoms): 109 s on one H200.", "single point with HSE06, 2 runs (276 atoms): 100 to 821 s each on one H200.", "single point with HSE06 (276 atoms): 103 s on one H100.", "single point with LAK, 2 runs (276 atoms): 1,757 to 2,495 s each on 32 vCPUs (AMD EPYC, Intel Xeon).", "single point with PBEsol, 2 runs (276 atoms): 1,761 to 2,286 s each on 32 vCPUs (AMD EPYC)."]}